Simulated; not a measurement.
{"formula": "Ba7SnBi2O2", "space_group": "I4/mmm", "property": "refractive index and optical absorption", "method": {"name": "r²SCAN+rVV10 by independent particles, moved to HSE06's gap, without excitons, local fields, phonons or spin–orbit coupling", "program": "dft"}, "notes": ["Coordinates of k are in the reciprocal axes of the conventional cell.", "The remaining notes are on the crystal's structure and ground state.", "Without spin–orbit coupling, the gap in r²SCAN+rVV10 of a compound of Pb, Bi or Po can be far wider than the real one, as it is in PbTe and Bi₂Te₃."], "caution": "Some of these results are doubtful; see the notes after them.", "structure": {"cell": {"a": 5.357, "c": 29.175}, "sites": [["Ba", "2a", 0, 0, 0], ["Ba", "4e", 0, 0, 0.1987], ["Ba", "8g", 0, 0.5, 0.0937], ["Sn", "2b", 0, 0, 0.5], ["Bi", "4e", 0, 0, 0.3204], ["O", "4e", 0, 0, 0.0955]], "relaxed_in": "r²SCAN+rVV10", "starting_structure": "a calculated one from the Alexandria database"}, "values": {"refractive_index_at_589_nm": null, "onset_of_direct_absorption_at_1_per_μm_eV": null}, "ground_state": {"method": "r²SCAN+rVV10", "program": "dft", "energy_above_hull_meV_per_atom": 6, "magnetic_order": "none"}, "notes_on_the_results": {"notes": ["The unshifted direct gap is under 0.15 eV. The dipoles grow as one over that gap, and a shift doesn't shrink them, so the absorption near the edge can be far too high. So none of the figures in these notes is given as a value.", "Optical spectrum by independent particles, in the DFT code with r²SCAN+rVV10, without excitons, local fields, phonons or spin–orbit coupling. Every transition is moved up by 0.12 eV, which makes the least direct gap 0.21 eV, as in HSE06. The band gap in HSE06 is 0.17 eV, and without phonons nothing is absorbed between the two.", "The transition across r²SCAN+rVV10's least direct gap, at the zone-boundary point k = (0, 0, 1), is allowed: its Kane energy 2|p|²/m is 2.19 eV, as a mean over polarisations (3.3 across c and 0.00 along c). That is summed over the 2 transitions within about 0.03 eV of the lowest.", "Averaged over polarisations, absorption reaches 1 per μm (10⁴ cm⁻¹) at 0.22 eV, which is 0.05 eV above the band gap of 0.17 eV, and 10 per μm at 1.11 eV. At 589 nm (2.10 eV) it is 22 per μm.", "Some polarisation reaches 1 per μm at 0.21 eV, and at 0.68 eV all of them do, a spread of 0.47 eV. By axis, it is first reached at 0.21 eV across c and 0.68 eV along c.", "Up to 7 eV, the mean ε₂, smoothed by 0.1 eV, has peaks of 7.6 at 1.7 eV, 9.9 at 2.7 eV and 9.0 at 3.7 eV.", "With the ions held, the mean permittivity is 16.79 in the static limit, for a long-wave index of 4.10 and a birefringence of 1.040. At 589 nm the mean refractive index is 3.02 (2.93 across c and 3.18 along c), with a birefringence of 0.245. That photon's energy lies above the direct gap, so the index there is the real part of a complex one, and can change fast with the wavelength. The mean index rises by 0.2148 from 656 to 486 nm, for an Abbe number of 9.4, which doesn't count, since the crystal absorbs at or near those wavelengths.", "Sunlight (AM1.5G) offers 69.0 mA/cm² above the band gap of 0.17 eV, of which a film 500 nm thick on a mirror, with no reflection at its front, absorbs 68.8. With only the radiative loss of a perfect absorber with that gap, the film's efficiency would be 0.9%.", "The shift exceeds the gap that it corrects, so the strength of the absorption near the edge is uncertain. With Bi, spin–orbit coupling could lower the edge by anything from almost nothing to about 1.2 eV, and no value from this spectrum is corrected for that. If p, d or f levels of Bi form a band edge, spin–orbit coupling mixes them, which can shrink the spread between polarisations."], "on_the_method": {"known_error": "Our tests don't cover a spectrum that fails its checks."}}, "run_times": {"this_property": ["HSE06 single point with band energies, 4 runs (12 atoms, 49 k-points): from 29 s to 32 s (both of those: bands at 3 k-points) on 16 vCPUs (AMD EPYC), summing to 2.0 min.", "r²SCAN+rVV10 single point with independent-particle optics (12 atoms, 128 k-points, 64-point k-mesh for the optics, 170 bands, k·p interpolation between the k-points): 69 s on 4 vCPUs (Intel Xeon).", "r²SCAN+rVV10 single point with independent-particle optics (12 atoms, 128 k-points, 1 k-point for the optics, 52 empty bands): 49 s on 4 vCPUs (Intel Xeon).", "Together these used 41 vCPU-minutes."]}}